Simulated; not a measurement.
{"what": "One Xe atom of 14.3 eV hits bare Pt(111), at 45° from the normal, as an ion from a plasma would", "aimed_at": "point 10 of an evenly scattered sequence, travelling at 179° from the x axis", "series": "Other records change one of the energy, the projectile, the angle, the aim and the surface.", "method": "Born–Oppenheimer dynamics on r²SCAN forces from plane-wave PAW DFT in VASP, at a cutoff of 400 eV, with the PAW files Pt and Xe_GW, the Γ point, Gaussian smearing of 0.2 eV and no dipole correction. Our script moved the atoms by velocity Verlet, with a varying time step. The slab was relaxed in r²SCAN, to forces of 0.02 eV/Å, and starts at rest, with no thermal or zero-point motion. The Xe arrives as a neutral atom with 14.3 eV far from the surface, and stands for an ion that has been neutralised on its way in. The atoms at the slab's back are on weak springs, with friction and a mass of at least 16 daltons, so that they take up the shock as a deep solid would. Atoms over 5.5 Å to the side of the first contact have a weaker friction, which takes up what would have spread sideways, unless the projectile has touched them or they're off their sites. Spin-polarised states are tried as atoms come loose, but only for H and for those with two or more unpaired electrons when free, and not always for fast ones, which can be taken out from 1 Å beyond a bond's length. If a trial's state is lower, and the atom or group that gains the moment is loose, that gets the difference back as motion, having been pulled back by too high a state. Otherwise the difference is lost. Whatever comes clear of the slab is taken out of the cell, and its energy is corrected for the rest of its way by calculating it and the slab apart. The run ends 60 fs after the last atom had 1 eV or was on its way out, or at a limit of time or steps. It goes on for up to 510 fs after the hardest collision while a halogen, or a projectile heavier than He, is driven in and most of the energy is potential, since it may then rebound. If a bond has changed, an atom other than H is over 2 Å from its place, or the slab has gained or lost an atom, it's then relaxed with its back held, which is a sudden quench.", "surface": "The slab was cut from the bulk crystal, with 5 atomic layers. The lowest 2 are held at the bulk's places. For this impact it was repeated sideways, to 2.33 times the area. The cell is Pt₁₄₀, over 187 Å², and 9.0 Å thick. Here only 28 atoms count as its back, and the rest are free.", "known_errors": "This is one trajectory, and no yield or mean. The first collision changes smoothly with the aim and the energy, but what leaves and what damage stays can change wholly with a shift of a few tenths of an Å, as a real surface's vibrations would bring. The surface is undamaged, where one under a plasma is soon disordered. The electrons stay in their ground state, so an ion's neutralisation energy and any heating of the electrons are left out. The usual cells' sizes and frictions were tested with the learned potential NEP89 and a ZBL repulsion, on 780 impacts of Ar at 25 to 75 eV on 13 surfaces, against cells of about 800 to 1,500 atoms, which for the amorphous ones were wider but no deeper. The projectile's fate was the same in 97%, and the energy that it kept differed by a mean 0.4% of the impact's. Where either cell lost an atom off its top, both lost as many in about 70%. The counts of broken bonds differed by 28% of their mean. In r²SCAN this method passed our check against measured scattering and trapping of noble gases on Pt and W, which doesn't test damage or sputtering. For Xe of 4 to 14 eV on Pt(111), the 89 of 96 trajectories that left at the measured angles lost a mean 47% of their energy, against 53% measured at 800 K (Rettner, Barker and Bethune, Phys. Rev. Lett. 67, 2183 (1991), read off a later replot). Their mean error was 11% of the loss, and 34% of its larger changes, of which 94% had the right sign. That met the mark that we had set beforehand. Of He atoms of 8, 15 and 25 eV on W(100), in a narrower cell of 64 atoms with the c(2×2) reconstruction, 0 of 32, 4 of 32, 9 of 32 weren't reflected, which a thin slab and a short run overstate, against 1%, 6%, 20% measured (van Gorkum and Kornelsen, Radiat. Eff. 52, 25 (1980)). That met the mark that we had set beforehand.", "depths": "Depths count down from the host's top, which is the highest atom of its own elements in the slab at rest, outside any loose molecule, and are negative above that. Bonds are judged by distance.", "first_atoms_near_the_line_of_flight_in_r²SCAN": [{"atom": "Pt", "depth_Å": 0.0, "off_the_line_by_Å": 1.3, "bonded_to": "9 Pt", "its_shortest_bond_Å": 2.77, "Bader_charge_e": -0.05}, {"atom": "Pt", "depth_Å": 0.0, "off_the_line_by_Å": 0.93, "bonded_to": "9 Pt", "its_shortest_bond_Å": 2.77, "Bader_charge_e": -0.05}, {"atom": "Pt", "depth_Å": 2.33, "off_the_line_by_Å": 0.91, "bonded_to": "12 Pt", "its_shortest_bond_Å": 2.77, "Bader_charge_e": 0.04}, {"atom": "Pt", "depth_Å": 2.33, "off_the_line_by_Å": 1.94, "bonded_to": "12 Pt", "its_shortest_bond_Å": 2.77, "Bader_charge_e": 0.04}], "outcome_in_r²SCAN": "The Xe is reflected, and keeps 7.50 eV (52.4% of its energy). Nothing else leaves within 340 fs. No bond is left broken or new.", "the_trajectory_in_r²SCAN": {"fs": 340, "steps": 90, "the_projectile's_greatest_depth_Å": -1.6, "its_closest_approaches_Å": {"Pt": 2.03}, "what_came_clear": [{"what": "Xe", "through": "the top", "clear_after_fs": 281, "kinetic_energy_far_away_eV": 7.5, "degrees_from_the_normal": 52, "turned_by_degrees": 85, "cost_of_the_rest_of_its_way_when_taken_out_eV": 0.03}], "greatest_kinetic_energy_of_one_of_the_slab's_atoms_eV": {"Pt": {"in_the_trajectory": 3.8, "from_a_head-on_collision_of_two_free_atoms": 13.75}}, "where_the_energy_is_at_the_end_eV": {"the_motion_of_all_that_left": 7.5, "the_motion_of_all_that_stayed": 2.74, "potential_energy": 1.92, "taken_up_by_friction": 2.11, "lost_by_the_total's_error": 0.03}, "some_steps": {"columns": ["fs", "the projectile's depth, Å", "its kinetic energy, eV", "its nearest atom, Å", "the slab's kinetic energy, eV", "the potential energy, eV"], "rows": [[1.3, -4.37, 14.35, "Pt 4.44", 0.0, -0.06], [16.5, -3.87, 14.38, "Pt 3.90", 0.0, -0.1], [30.6, -3.41, 14.41, "Pt 3.45", 0.0, -0.13], [44.8, -2.95, 14.32, "Pt 3.07", 0.0, -0.04], [59.0, -2.49, 13.89, "Pt 2.80", 0.01, 0.39], [73.6, -2.05, 12.56, "Pt 2.38", 0.05, 1.66], [89.9, -1.67, 7.62, "Pt 2.03", 1.2, 5.5], [131.4, -1.82, 6.74, "Pt 2.41", 3.02, 4.51], [171.6, -2.53, 7.54, "Pt 2.83", 2.96, 3.72], [229.9, -3.74, 7.6, "Pt 4.05", 1.92, 4.35], [268.9, -4.54, 7.54, "Pt 4.57", 2.01, 3.54], [309.7, null, null, null, 2.36, 2.7]]}}, "the_hardest_collision": {"about": "The step with the greatest force on the projectile, before anything had left. Its potential energy counts from the slab at rest and the projectile far away, and is a single point in each method on r²SCAN's structures. ", "fs": 89.9, "depth_Å": -1.67, "nearest_atom": "Pt", "distance_Å": 2.03, "r²SCAN_force_eV_per_Å": 20.1, "the_projectile's_kinetic_energy_eV": 7.62, "potential_energy_eV": {"r²SCAN": 5.5, "r²SCAN+rVV10": 5.16, "PBEsol": 4.81, "RPBE": 6.44}, "the_methods'_spread": "1.63 eV, which is 11% of the impact's energy"}, "starting_structure": {"about": "36 atoms at and beneath the first contact, relaxed in r²SCAN. All places are in Cartesian Å, with x and y from the aim, and z from the host's top. The line of flight crosses x = y = 0 at z = 2.00.", "cell": [[14.422, 2.776, 0.0], [-9.615, 11.102, 0.0], [0.0, 0.0, 23.0]], "atoms": ["Pt -0.69 0.93 0.00", "Pt -0.70 -1.84 0.00", "Pt 4.11 0.93 0.00", "Pt 1.71 -3.23 0.00", "Pt -3.10 -0.45 0.00", "Pt 4.11 3.71 0.00", "Pt -3.10 2.32 0.00", "Pt 1.71 5.10 0.00", "Pt 6.51 -0.46 0.00", "Pt 4.11 -4.62 0.00", "Pt 1.71 -0.45 0.00", "Pt 1.71 2.32 0.00", "Pt 4.11 -1.84 0.00", "Pt -0.70 3.71 0.00", "Pt -0.70 -4.62 0.00", "Pt -3.10 -3.23 0.00", "Pt 0.91 0.94 -2.33", "Pt 0.91 -1.84 -2.33", "Pt 3.31 -0.45 -2.33", "Pt -1.50 -0.45 -2.33", "Pt 3.31 2.32 -2.33", "Pt -1.50 2.32 -2.33", "Pt 0.91 3.71 -2.33", "Pt 3.31 -3.23 -2.33", "Pt -1.49 -3.23 -2.33", "Pt 0.91 -4.62 -2.33", "Pt 5.72 0.94 -2.33", "Pt 5.72 -1.84 -2.33", "Pt -3.90 0.93 -2.33", "Pt -3.90 -1.84 -2.33", "Pt 0.11 -0.45 -4.62", "Pt 2.51 0.94 -4.62", "Pt 2.51 -1.84 -4.62", "Pt 0.11 2.33 -4.62", "Pt 0.11 -3.23 -4.62", "Pt -2.30 0.94 -4.62"]}, "run_times": ["r²SCAN relaxation in VASP (140 atoms): 4,048 s on 32 vCPUs (AMD EPYC).", "single points of a free atom or molecule in VASP, in several spin states (r²SCAN) (1 atoms): 139 s on 16 vCPUs (AMD EPYC).", "a leg of a r²SCAN trajectory in VASP, 2 runs (141 atoms): 3,582 to 12,081 s each on 32 vCPUs (AMD EPYC, Intel Xeon).", "single points in VASP (r²SCAN, r²SCAN+rVV10, PBEsol, RPBE), 2 runs (140 to 141 atoms): 1,139 to 1,153 s each on 32 vCPUs (Intel Xeon).", "single points of a free atom or molecule in VASP, in several spin states (r²SCAN, r²SCAN+rVV10, PBEsol, RPBE) (1 atoms): 111 s on 16 vCPUs (AMD EPYC).", "r²SCAN single point in VASP, with Bader's charges by critic2 (140 atoms): 1,088 s on 32 vCPUs (Intel Xeon)."]}